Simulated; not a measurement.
{"formula": "Ca2La2N3", "space_group": "C2/m", "property": "magnetic ground state among collinear orders", "method": {"name": "r²SCAN", "program": "dft", "known_error": "On insulators without a U in our tests, it told rightly whether a magnet has a net moment or is an antiferromagnet in 124 of 135, missed measured ordered moments by 0.4 μB on average, and gave an order to 9 of 22 that really have none. Its competing phases and elements may have used any of our builds. Put on one zero, their energies agreed within 0.13 meV per atom in nine of ten, but about one magnetic run in fifty ended in another state."}, "notes": ["The moments are spins alone, and a site's is that within a sphere whose radius is about 0.4 of its atom's shortest bond.", "A label such as N2 counts that element's sites, in the structure's order."], "caution": "Some of these results are doubtful; see the notes after them.", "values": {"magnetic_order": "antiferromagnetic", "kind_of_order_is_decided_in_this_method": true, "net_moment_μB_per_formula_unit": 0.0, "site_moments_μB": {"La": [0.03, -0.03], "N2": [0.01, -0.01]}, "list_of_orders": [{"order": "the ground state's order (spins opposed in 2/3 of the La–La pairs at 3.68 Å and all at 3.72 Å)", "energy_meV_per_magnetic_atom": -25}, {"order": "spins opposed in half of the La–N2 pairs at 2.67 Å, 1/3 of the La–La pairs at 3.68 Å and all at 3.72 Å", "energy_meV_per_magnetic_atom": -24}, {"order": "spins opposed in none of the Ca–Ca pairs at 3.33 Å, all of the Ca–La pairs at 3.46 Å, all of the La–La pairs at 3.68 Å, none at 3.72 Å, all of the Ca–La pairs at 4.95 Å, all of the Ca–Ca pairs at 5.09 Å and none of the Ca–La pairs at 5.13 Å", "energy_meV_per_magnetic_atom": -10.6}, {"order": "parallel spins", "energy_meV_per_magnetic_atom": 0}]}, "structure": {"cell": {"a": 12.469, "b": 3.709, "c": 6.281, "beta": 103.13}, "sites": [["Ca", "4i", 0.147, 0, 0.3592], ["La", "4i", 0.3768, 0, 0.1158], ["N", "2a", 0, 0, 0], ["N", "4i", 0.2487, 0, 0.7602]], "relaxed_in": "r²SCAN", "starting_structure": "a calculated one from the Alexandria database"}, "ground_state": {"method": "r²SCAN", "program": "dft", "energy_above_hull_meV_per_atom": 18}, "notes_on_the_results": {"notes": ["By their coarse meshes of k-points, the list's energies can be several meV off.", "Spins are opposed in half of the La–La pairs at 3.67 Å and in all at 3.69 Å. The pairs that N bridges at over 140° are La–N–La at 5.23 Å (180°), all parallel. Each spin is spread over several atoms or lies between them. The spin density's absolute value adds up to 0.74 μB per formula unit, and the moments within atomic spheres, without their signs, to 0.07. The state that counts as parallel spins has a net moment of 0.94 μB per formula unit.", "This is the lowest state found from 17 collinear starts. The list's distances and energies, per La, are from rougher runs with fewer k-points, on the structure relaxed from parallel spins. With the two compared states relaxed and with the full k-points, this state lies 27 meV per La below parallel spins. Most of the moment lies outside the spheres of the atoms that count as magnetic, so these energies aren't couplings between those atoms' spins. The list leaves out the starts that lost their opposed spins, or that were compared only on other k-points, and some higher states. In the list, the states at −10.6 and 0 are metals."]}}